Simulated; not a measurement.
{"material": "amorphous Si₀.₆Lu₀.₄O₁.₈ on 4H-SiC", "family": "amorphous insulators on GaN and silicon carbide", "design": {"channel": "4H-SiC", "host": "Si", "guest": "Lu", "share": 0.4, "nitrogen": 0}, "what": "one periodic stack of amorphous Si₀.₆Lu₀.₄O₁.₈ and 4H-SiC(0001), with two interfaces", "formula": "Lu14C120H24O75Si141", "method": "Quenched from the melt with the learned potential PET-MAD, and partly relaxed in r²SCAN with the channel's inner planes held. The barriers use this stack's line-up, HSE06 edges for the channel, and dielectric-dependent PBE0 edges for the vibrating glass. The channel is two mirrored halves, whose backs are capped with hydrogen and face each other across a gap.", "check_against_measurements": {"summary": "Barriers for holes were compared with 18 photoemission values from three groups, mostly of simple oxides on GaN. A change of insulator within one group's values was 0.63 eV off, against 1.03 eV for predicting no change, but among the metal oxides alone it was hardly better than predicting no change. Barriers for electrons failed the same check (1.6 eV off, no better than no change), and oxynitrides, the interface's own dipole and the other properties are unchecked.", "properties": {"barrier for holes": {"bar": "missed, with an error in a change of 0.63 eV, where 0.5 was allowed and predicting no change gives 1.03", "least_change_taken_as_resolved": "0.65 eV"}}, "failed": {"barrier for electrons": "an error in a change of 1.63 eV, against a bar of 0.50 and 1.60 for predicting no change"}}, "caveats": ["The hybrid's gaps of these glasses can miss those of real films by about 2 eV either way. Silica's is 9.9 eV against a measured 8.9 (Afanas'ev and Stesmans, 2000), and MgO's barriers on GaN are 2.3 eV for holes and 0.1 for electrons, against a measured 1.2 and 2.8 (Supardan and colleagues, 2019)."], "caution": "Some of these results are doubtful; see the notes after them.", "against_photoemission": "This very pair wasn't compared. In the check's SiO₂ on 4H-SiC, the insulator's conduction edge over the channel's valence edge is 0.13 eV above one group's measured value, and the barrier for holes is 0.88 eV above one group's measured value. This design may miss by another amount.", "quench_ps": 13.8, "barriers_ev": {"electrons": 1.384, "holes": 3.01}, "r2scan_gap_at_one_k_point_ev": 2.925, "largest_force_left_ev_angstrom": 0.07, "structure_from_learned_potential": {"lattice_angstrom": [[9.228, 5.328, 0.0], [-9.228, 5.328, 0.0], [0.0, 0.0, 43.828]], "sites_fractional": [["Si", 0.005, 0.5032, 0.6275], ["Si", 0.1633, 0.8317, 0.6244], ["Si", 0.9884, 0.9926, 0.6256], ["Si", 0.1616, 0.3277, 0.6246], ["Si", 0.3306, 0.6661, 0.6236], ["Si", 0.3248, 0.1632, 0.625], ["Si", 0.4964, 0.5007, 0.6225], ["Si", 0.6604, 0.8325, 0.6238], ["Si", 0.4957, 0.9987, 0.6256], ["Si", 0.6654, 0.3347, 0.6265], ["Si", 0.8292, 0.6628, 0.6257], ["Si", 0.8279, 0.168, 0.6264], ["C", 0.1652, 0.6657, 0.6106], ["C", 0.33, 0.0002, 0.6109], ["C", 0.1581, 0.1604, 0.6105], ["C", 0.3277, 0.4968, 0.6099], ["C", 0.4961, 0.8323, 0.6097], ["C", 0.4964, 0.3319, 0.6119], ["C", 0.6658, 0.6676, 0.6103], ["C", 0.8268, 0.9995, 0.6112], ["C", 0.6625, 0.1682, 0.6113], ["C", 0.8348, 0.4991, 0.6121], ["C", 0.994, 0.8297, 0.6111], ["C", 0.9977, 0.334, 0.6122], ["Si", 0.1661, 0.666, 0.5677], ["Si", 0.333, 0.0003, 0.5679], ["Si", 0.1648, 0.1651, 0.5677], ["Si", 0.332, 0.4993, 0.5672], ["Si", 0.4995, 0.8334, 0.5673], ["Si", 0.4995, 0.3325, 0.568], ["Si", 0.6672, 0.6673, 0.5674], ["Si", 0.8321, 0.0, 0.5679], ["Si", 0.666, 0.1673, 0.5683], ["Si", 0.8342, 0.4997, 0.5684], ["Si", 0.9986, 0.8326, 0.568], ["Si", 0.9994, 0.3338, 0.5684], ["C", 0.1667, 0.5, 0.5536], ["C", 0.3333, 0.8333, 0.5536], ["C", 0.1667, 1.0, 0.5536], ["C", 0.3333, 0.3333, 0.5536], ["C", 0.5, 0.6667, 0.5536], ["C", 0.5, 0.1667, 0.5536], ["C", 0.6667, 0.5, 0.5536], ["C", 0.8333, 0.8333, 0.5536], ["C", 0.6667, 1.0, 0.5536], ["C", 0.8333, 0.3333, 0.5536], ["C", 0.0, 0.6667, 0.5536], ["C", 0.0, 0.1667, 0.5536], ["Si", 0.1667, 0.5, 0.5104], ["Si", 0.3333, 0.8333, 0.5104], ["Si", 0.1667, 1.0, 0.5104], ["Si", 0.3333, 0.3333, 0.5104], ["Si", 0.5, 0.6667, 0.5104], ["Si", 0.5, 0.1667, 0.5104], ["Si", 0.6667, 0.5, 0.5104], ["Si", 0.8333, 0.8333, 0.5104], ["Si", 0.6667, 1.0, 0.5104], ["Si", 0.8333, 0.3333, 0.5104], ["Si", 0.0, 0.6667, 0.5104], ["Si", 0.0, 0.1667, 0.5104], ["C", 0.1667, 0.6667, 0.496], ["C", 0.3333, 0.0, 0.496], ["C", 0.1667, 0.1667, 0.496], ["C", 0.3333, 0.5, 0.496], ["C", 0.5, 0.8333, 0.496], ["C", 0.5, 0.3333, 0.496], ["C", 0.6667, 0.6667, 0.496], ["C", 0.8333, 0.0, 0.496], ["C", 0.6667, 0.1667, 0.496], ["C", 0.8333, 0.5, 0.496], ["C", 0.0, 0.8333, 0.496], ["C", 0.0, 0.3333, 0.496], ["Si", 0.1667, 0.6667, 0.4529], ["Si", 0.3333, 0.0, 0.4529], ["Si", 0.1667, 0.1667, 0.4529], ["Si", 0.3333, 0.5, 0.4529], ["Si", 0.5, 0.8333, 0.4529], ["Si", 0.5, 0.3333, 0.4529], ["Si", 0.6667, 0.6667, 0.4529], ["Si", 0.8333, 0.0, 0.4529], ["Si", 0.6667, 0.1667, 0.4529], ["Si", 0.8333, 0.5, 0.4529], ["Si", 0.0, 0.8333, 0.4529], ["Si", 0.0, 0.3333, 0.4529], ["C", 1.0, 0.5, 0.4387], ["C", 0.1667, 0.8333, 0.4387], ["C", 0.0, 0.0, 0.4387], ["C", 0.1667, 0.3333, 0.4387], ["C", 0.3333, 0.6667, 0.4387], ["C", 0.3333, 0.1667, 0.4387], ["C", 0.5, 0.5, 0.4387], ["C", 0.6667, 0.8333, 0.4387], ["C", 0.5, 1.0, 0.4387], ["C", 0.6667, 0.3333, 0.4387], ["C", 0.8333, 0.6667, 0.4387], ["C", 0.8333, 0.1667, 0.4387], ["Si", 1.0, 0.5, 0.3955], ["Si", 0.1667, 0.8333, 0.3955], ["Si", 0.0, 0.0, 0.3955], ["Si", 0.1667, 0.3333, 0.3955], ["Si", 0.3333, 0.6667, 0.3955], ["Si", 0.3333, 0.1667, 0.3955], ["Si", 0.5, 0.5, 0.3955], ["Si", 0.6667, 0.8333, 0.3955], ["Si", 0.5, 1.0, 0.3955], ["Si", 0.6667, 0.3333, 0.3955], ["Si", 0.8333, 0.6667, 0.3955], ["Si", 0.8333, 0.1667, 0.3955], ["C", 0.1667, 0.6667, 0.3811], ["C", 0.3333, 0.0, 0.3811], ["C", 0.1667, 0.1667, 0.3811], ["C", 0.3333, 0.5, 0.3811], ["C", 0.5, 0.8333, 0.3811], ["C", 0.5, 0.3333, 0.3811], ["C", 0.6667, 0.6667, 0.3811], ["C", 0.8333, 0.0, 0.3811], ["C", 0.6667, 0.1667, 0.3811], ["C", 0.8333, 0.5, 0.3811], ["C", 0.0, 0.8333, 0.3811], ["C", 0.0, 0.3333, 0.3811], ["H", 0.1667, 0.6667, 0.3567], ["H", 0.3333, 0.0, 0.3567], ["H", 0.1667, 0.1667, 0.3567], ["H", 0.3333, 0.5, 0.3567], ["H", 0.5, 0.8333, 0.3567], ["H", 0.5, 0.3333, 0.3567], ["H", 0.6667, 0.6667, 0.3567], ["H", 0.8333, 0.0, 0.3567], ["H", 0.6667, 0.1667, 0.3567], ["H", 0.8333, 0.5, 0.3567], ["H", 0.0, 0.8333, 0.3567], ["H", 0.0, 0.3333, 0.3567], ["Si", 0.0048, 0.5041, 0.0028], ["Si", 0.1674, 0.8327, 0.9989], ["Si", 0.0028, 0.0011, 0.999], ["Si", 0.1643, 0.3348, 0.0008], ["Si", 0.337, 0.6688, 0.0004], ["Si", 0.338, 0.1718, 0.9982], ["Si", 0.502, 0.5007, 0.0012], ["Si", 0.6669, 0.8359, 0.0015], ["Si", 0.5027, 0.0028, 0.9983], ["Si", 0.6741, 0.3387, 0.0004], ["Si", 0.8313, 0.6707, 0.0014], ["Si", 0.841, 0.1732, 0.0007], ["C", 0.1709, 0.6705, 0.0151], ["C", 0.335, 0.0023, 0.0126], ["C", 0.1687, 0.1687, 0.0136], ["C", 0.3344, 0.4992, 0.0141], ["C", 0.5022, 0.8379, 0.0145], ["C", 0.5047, 0.3354, 0.0139], ["C", 0.6658, 0.6684, 0.0159], ["C", 0.8362, 0.0026, 0.0137], ["C", 0.6698, 0.169, 0.0135], ["C", 0.8368, 0.5061, 0.0147], ["C", 0.0011, 0.8346, 0.014], ["C", 0.0027, 0.337, 0.0167], ["Si", 0.1677, 0.6678, 0.0577], ["Si", 0.3336, 0.0003, 0.0565], ["Si", 0.167, 0.1668, 0.057], ["Si", 0.3333, 0.4996, 0.0575], ["Si", 0.5002, 0.8346, 0.0575], ["Si", 0.5005, 0.3333, 0.0573], ["Si", 0.6664, 0.6668, 0.0583], ["Si", 0.8341, 0.0006, 0.0573], ["Si", 0.6667, 0.1666, 0.0571], ["Si", 0.8337, 0.5012, 0.0579], ["Si", 0.0004, 0.8337, 0.0573], ["Si", 0.0006, 0.3337, 0.0586], ["C", 0.1667, 0.5, 0.0717], ["C", 0.3333, 0.8333, 0.0717], ["C", 0.1667, 1.0, 0.0717], ["C", 0.3333, 0.3333, 0.0717], ["C", 0.5, 0.6667, 0.0717], ["C", 0.5, 0.1667, 0.0717], ["C", 0.6667, 0.5, 0.0717], ["C", 0.8333, 0.8333, 0.0717], ["C", 0.6667, 1.0, 0.0717], ["C", 0.8333, 0.3333, 0.0717], ["C", 0.0, 0.6667, 0.0717], ["C", 0.0, 0.1667, 0.0717], ["Si", 0.1667, 0.5, 0.1149], ["Si", 0.3333, 0.8333, 0.1149], ["Si", 0.1667, 1.0, 0.1149], ["Si", 0.3333, 0.3333, 0.1149], ["Si", 0.5, 0.6667, 0.1149], ["Si", 0.5, 0.1667, 0.1149], ["Si", 0.6667, 0.5, 0.1149], ["Si", 0.8333, 0.8333, 0.1149], ["Si", 0.6667, 1.0, 0.1149], ["Si", 0.8333, 0.3333, 0.1149], ["Si", 0.0, 0.6667, 0.1149], ["Si", 0.0, 0.1667, 0.1149], ["C", 0.1667, 0.6667, 0.1293], ["C", 0.3333, 0.0, 0.1293], ["C", 0.1667, 0.1667, 0.1293], ["C", 0.3333, 0.5, 0.1293], ["C", 0.5, 0.8333, 0.1293], ["C", 0.5, 0.3333, 0.1293], ["C", 0.6667, 0.6667, 0.1293], ["C", 0.8333, 0.0, 0.1293], ["C", 0.6667, 0.1667, 0.1293], ["C", 0.8333, 0.5, 0.1293], ["C", 0.0, 0.8333, 0.1293], ["C", 0.0, 0.3333, 0.1293], ["Si", 0.1667, 0.6667, 0.1724], ["Si", 0.3333, 0.0, 0.1724], ["Si", 0.1667, 0.1667, 0.1724], ["Si", 0.3333, 0.5, 0.1724], ["Si", 0.5, 0.8333, 0.1724], ["Si", 0.5, 0.3333, 0.1724], ["Si", 0.6667, 0.6667, 0.1724], ["Si", 0.8333, 0.0, 0.1724], ["Si", 0.6667, 0.1667, 0.1724], ["Si", 0.8333, 0.5, 0.1724], ["Si", 0.0, 0.8333, 0.1724], ["Si", 0.0, 0.3333, 0.1724], ["C", 1.0, 0.5, 0.1866], ["C", 0.1667, 0.8333, 0.1866], ["C", 0.0, 0.0, 0.1866], ["C", 0.1667, 0.3333, 0.1866], ["C", 0.3333, 0.6667, 0.1866], ["C", 0.3333, 0.1667, 0.1866], ["C", 0.5, 0.5, 0.1866], ["C", 0.6667, 0.8333, 0.1866], ["C", 0.5, 1.0, 0.1866], ["C", 0.6667, 0.3333, 0.1866], ["C", 0.8333, 0.6667, 0.1866], ["C", 0.8333, 0.1667, 0.1866], ["Si", 1.0, 0.5, 0.2298], ["Si", 0.1667, 0.8333, 0.2298], ["Si", 0.0, 0.0, 0.2298], ["Si", 0.1667, 0.3333, 0.2298], ["Si", 0.3333, 0.6667, 0.2298], ["Si", 0.3333, 0.1667, 0.2298], ["Si", 0.5, 0.5, 0.2298], ["Si", 0.6667, 0.8333, 0.2298], ["Si", 0.5, 1.0, 0.2298], ["Si", 0.6667, 0.3333, 0.2298], ["Si", 0.8333, 0.6667, 0.2298], ["Si", 0.8333, 0.1667, 0.2298], ["C", 0.1667, 0.6667, 0.2442], ["C", 0.3333, 0.0, 0.2442], ["C", 0.1667, 0.1667, 0.2442], ["C", 0.3333, 0.5, 0.2442], ["C", 0.5, 0.8333, 0.2442], ["C", 0.5, 0.3333, 0.2442], ["C", 0.6667, 0.6667, 0.2442], ["C", 0.8333, 0.0, 0.2442], ["C", 0.6667, 0.1667, 0.2442], ["C", 0.8333, 0.5, 0.2442], ["C", 0.0, 0.8333, 0.2442], ["C", 0.0, 0.3333, 0.2442], ["H", 0.1667, 0.6667, 0.2686], ["H", 0.3333, 0.0, 0.2686], ["H", 0.1667, 0.1667, 0.2686], ["H", 0.3333, 0.5, 0.2686], ["H", 0.5, 0.8333, 0.2686], ["H", 0.5, 0.3333, 0.2686], ["H", 0.6667, 0.6667, 0.2686], ["H", 0.8333, 0.0, 0.2686], ["H", 0.6667, 0.1667, 0.2686], ["H", 0.8333, 0.5, 0.2686], ["H", 0.0, 0.8333, 0.2686], ["H", 0.0, 0.3333, 0.2686], ["O", 0.7633, 0.4779, 0.9078], ["O", 0.7563, 0.489, 0.7781], ["Si", 0.027, 0.5308, 0.7023], ["O", 0.2869, 0.007, 0.8246], ["Si", 0.2299, 0.2379, 0.6838], ["O", 0.0437, 0.2229, 0.9021], ["O", 0.6973, 0.3579, 0.9635], ["O", 0.5678, 0.5042, 0.8625], ["O", 0.1389, 0.6963, 0.7216], ["O", 0.398, 0.6893, 0.8885], ["Si", 0.2356, 0.0037, 0.791], ["Si", 0.4944, 0.8332, 0.7671], ["O", 0.53, 0.7089, 0.7709], ["O", 0.7153, 0.0033, 0.8408], ["Si", 0.4842, 0.3458, 0.8456], ["O", 0.1358, 0.0767, 0.7846], ["O", 0.314, 0.3818, 0.9099], ["Si", 0.1572, 0.7089, 0.76], ["O", 0.499, 0.5255, 0.6596], ["Si", 0.2981, 0.6326, 0.8581], ["O", 0.0099, 0.9952, 0.9617], ["O", 0.0741, 0.7091, 0.9046], ["Lu", 0.8621, 0.3778, 0.7575], ["O", 0.8377, 0.8939, 0.8788], ["O", 0.6339, 0.2243, 0.7455], ["O", 0.3032, 0.164, 0.6624], ["Lu", 0.6637, 0.0177, 0.6916], ["O", 0.9614, 0.8409, 0.7143], ["O", 0.812, 0.2821, 0.8634], ["Lu", 0.1756, 0.1607, 0.9326], ["O", 0.8781, 0.0786, 0.7879], ["Lu", 0.2266, 0.9232, 0.8694], ["Si", 0.9145, 0.896, 0.8463], ["O", 0.5111, 0.9378, 0.7364], ["Lu", 0.3487, 0.5064, 0.7924], ["O", 0.1293, 0.9915, 0.9036], ["O", 0.155, 0.8165, 0.9618], ["O", 0.5836, 0.9699, 0.7901], ["Si", 0.53, 0.0343, 0.9237], ["O", 0.8221, 0.994, 0.7132], ["Si", 0.0031, 0.3551, 0.9472], ["O", 0.0309, 0.5189, 0.6653], ["Si", 0.6542, 0.6741, 0.9496], ["O", 0.3759, 0.9382, 0.9072], ["O", 0.5249, 0.5184, 0.9632], ["Si", 0.4801, 0.4884, 0.7216], ["O", 0.1932, 0.6979, 0.854], ["O", 0.6278, 0.4957, 0.7111], ["O", 0.4854, 0.639, 0.7105], ["Lu", 0.9947, 0.815, 0.9307], ["O", 0.346, 0.1908, 0.9615], ["O", 0.0078, 0.0701, 0.8359], ["O", 0.3907, 0.0861, 0.7714], ["Si", 0.7382, 0.062, 0.8068], ["Lu", 0.8259, 0.1009, 0.8827], ["Lu", 0.9741, 0.518, 0.8801], ["O", 0.0316, 0.5754, 0.7778], ["O", 0.3441, 0.6701, 0.9642], ["Lu", 0.905, 0.6721, 0.8042], ["O", 0.5074, 0.0039, 0.9608], ["O", 0.8192, 0.1663, 0.6628], ["O", 0.6725, 0.3576, 0.6642], ["Si", 0.7372, 0.343, 0.9287], ["O", 0.8748, 0.5066, 0.8355], ["O", 0.0069, 0.4926, 0.9656], ["Si", 0.4878, 0.6601, 0.6742], ["O", 0.8071, 0.6786, 0.963], ["Si", 0.7659, 0.3325, 0.8333], ["O", 0.1321, 0.3186, 0.7977], ["Si", 0.9465, 0.9707, 0.7003], ["O", 0.3424, 0.3569, 0.7061], ["O", 0.8107, 0.6416, 0.6632], ["O", 0.4105, 0.6438, 0.832], ["O", 0.8756, 0.3258, 0.9199], ["Lu", 0.5236, 0.4087, 0.9078], ["O", 0.4063, 0.2358, 0.873], ["O", 0.9627, 0.9725, 0.6622], ["O", 0.6406, 0.6569, 0.9137], ["Lu", 0.2633, 0.7238, 0.9275], ["O", 0.1284, 0.4787, 0.9189], ["Lu", 0.5428, 0.3319, 0.7792], ["O", 0.8696, 0.2003, 0.9642], ["O", 0.017, 0.8239, 0.8454], ["O", 0.0295, 0.4154, 0.7246], ["O", 0.1382, 0.3298, 0.963], ["O", 0.6495, 0.0005, 0.9106], ["Si", 0.4803, 0.0776, 0.7408], ["O", 0.4128, 0.3629, 0.8145], ["O", 0.4534, 0.4451, 0.7571], ["O", 0.1358, 0.8437, 0.7732], ["Si", 0.1776, 0.3858, 0.8966], ["O", 0.3145, 0.742, 0.7715], ["O", 0.158, 0.8223, 0.6604], ["Si", 0.0462, 0.1468, 0.8013], ["O", 0.3466, 0.6617, 0.6613], ["O", 0.1763, 0.4534, 0.8634], ["Lu", 0.1765, 0.9135, 0.7009], ["O", 0.7815, 0.7755, 0.8249], ["O", 0.1642, 0.3139, 0.6619], ["Lu", 0.6099, 0.7268, 0.8655], ["O", 0.6627, 0.8172, 0.964], ["O", 0.1176, 0.1085, 0.706], ["O", 0.8636, 0.5061, 0.7093], ["O", 0.6319, 0.8141, 0.6627], ["O", 0.6005, 0.3024, 0.8292], ["O", 0.3859, 0.0705, 0.713], ["Si", 0.7407, 0.5021, 0.686], ["O", 0.7791, 0.2403, 0.8041], ["O", 0.5834, 0.2075, 0.9172], ["O", 0.4979, 0.9898, 0.6618]]}, "structure_after_r2scan": {"lattice_angstrom": [[9.228, 5.328, 0.0], [-9.228, 5.328, 0.0], [0.0, 0.0, 43.828]], "sites_fractional": [["Si", 0.0054, 0.502, 0.6269], ["Si", 0.1641, 0.831, 0.6245], ["Si", 0.9897, 0.9923, 0.6255], ["Si", 0.1629, 0.3275, 0.6246], ["Si", 0.3315, 0.6654, 0.6237], ["Si", 0.3256, 0.1625, 0.6249], ["Si", 0.4972, 0.5002, 0.6226], ["Si", 0.6611, 0.8316, 0.6237], ["Si", 0.4968, 0.9981, 0.6255], ["Si", 0.6663, 0.334, 0.6262], ["Si", 0.83, 0.662, 0.6255], ["Si", 0.8295, 0.1678, 0.6262], ["C", 0.1662, 0.6654, 0.6107], ["C", 0.3308, 0.9997, 0.6111], ["C", 0.1591, 0.1602, 0.6105], ["C", 0.3284, 0.4962, 0.6099], ["C", 0.4967, 0.8317, 0.6097], ["C", 0.4971, 0.3314, 0.612], ["C", 0.6666, 0.6668, 0.6103], ["C", 0.8279, 0.999, 0.6112], ["C", 0.6636, 0.1678, 0.6113], ["C", 0.8353, 0.4985, 0.6119], ["C", 0.9951, 0.8294, 0.6112], ["C", 0.999, 0.3334, 0.612], ["Si", 0.1665, 0.666, 0.5677], ["Si", 0.3331, 0.0002, 0.568], ["Si", 0.1648, 0.1649, 0.5678], ["Si", 0.332, 0.4991, 0.5673], ["Si", 0.4995, 0.8333, 0.5674], ["Si", 0.4995, 0.3324, 0.5681], ["Si", 0.6674, 0.6674, 0.5674], ["Si", 0.8321, 0.9998, 0.568], ["Si", 0.6661, 0.1672, 0.5683], ["Si", 0.8344, 0.4995, 0.5684], ["Si", 0.9988, 0.8325, 0.5681], ["Si", 0.9997, 0.3336, 0.5684], ["C", 0.1667, 0.5, 0.5536], ["C", 0.3333, 0.8333, 0.5536], ["C", 0.1667, 1.0, 0.5536], ["C", 0.3333, 0.3333, 0.5536], ["C", 0.5, 0.6667, 0.5536], ["C", 0.5, 0.1667, 0.5536], ["C", 0.6667, 0.5, 0.5536], ["C", 0.8333, 0.8333, 0.5536], ["C", 0.6667, 1.0, 0.5536], ["C", 0.8333, 0.3333, 0.5536], ["C", 0.0, 0.6667, 0.5536], ["C", 0.0, 0.1667, 0.5536], ["Si", 0.1667, 0.5, 0.5104], ["Si", 0.3333, 0.8333, 0.5104], ["Si", 0.1667, 1.0, 0.5104], ["Si", 0.3333, 0.3333, 0.5104], ["Si", 0.5, 0.6667, 0.5104], ["Si", 0.5, 0.1667, 0.5104], ["Si", 0.6667, 0.5, 0.5104], ["Si", 0.8333, 0.8333, 0.5104], ["Si", 0.6667, 1.0, 0.5104], ["Si", 0.8333, 0.3333, 0.5104], ["Si", 0.0, 0.6667, 0.5104], ["Si", 0.0, 0.1667, 0.5104], ["C", 0.1667, 0.6667, 0.496], ["C", 0.3333, 0.0, 0.496], ["C", 0.1667, 0.1667, 0.496], ["C", 0.3333, 0.5, 0.496], ["C", 0.5, 0.8333, 0.496], ["C", 0.5, 0.3333, 0.496], ["C", 0.6667, 0.6667, 0.496], ["C", 0.8333, 0.0, 0.496], ["C", 0.6667, 0.1667, 0.496], ["C", 0.8333, 0.5, 0.496], ["C", 0.0, 0.8333, 0.496], ["C", 0.0, 0.3333, 0.496], ["Si", 0.1667, 0.6667, 0.4529], ["Si", 0.3333, 0.0, 0.4529], ["Si", 0.1667, 0.1667, 0.4529], ["Si", 0.3333, 0.5, 0.4529], ["Si", 0.5, 0.8333, 0.4529], ["Si", 0.5, 0.3333, 0.4529], ["Si", 0.6667, 0.6667, 0.4529], ["Si", 0.8333, 0.0, 0.4529], ["Si", 0.6667, 0.1667, 0.4529], ["Si", 0.8333, 0.5, 0.4529], ["Si", 0.0, 0.8333, 0.4529], ["Si", 0.0, 0.3333, 0.4529], ["C", 1.0, 0.5, 0.4387], ["C", 0.1667, 0.8333, 0.4387], ["C", 0.0, 0.0, 0.4387], ["C", 0.1667, 0.3333, 0.4387], ["C", 0.3333, 0.6667, 0.4387], ["C", 0.3333, 0.1667, 0.4387], ["C", 0.5, 0.5, 0.4387], ["C", 0.6667, 0.8333, 0.4387], ["C", 0.5, 1.0, 0.4387], ["C", 0.6667, 0.3333, 0.4387], ["C", 0.8333, 0.6667, 0.4387], ["C", 0.8333, 0.1667, 0.4387], ["Si", 1.0, 0.5, 0.3955], ["Si", 0.1667, 0.8333, 0.3955], ["Si", 0.0, 0.0, 0.3955], ["Si", 0.1667, 0.3333, 0.3955], ["Si", 0.3333, 0.6667, 0.3955], ["Si", 0.3333, 0.1667, 0.3955], ["Si", 0.5, 0.5, 0.3955], ["Si", 0.6667, 0.8333, 0.3955], ["Si", 0.5, 1.0, 0.3955], ["Si", 0.6667, 0.3333, 0.3955], ["Si", 0.8333, 0.6667, 0.3955], ["Si", 0.8333, 0.1667, 0.3955], ["C", 0.1667, 0.6667, 0.3811], ["C", 0.3333, 0.0, 0.3811], ["C", 0.1667, 0.1667, 0.3811], ["C", 0.3333, 0.5, 0.3811], ["C", 0.5, 0.8333, 0.3811], ["C", 0.5, 0.3333, 0.3811], ["C", 0.6667, 0.6667, 0.3811], ["C", 0.8333, 0.0, 0.3811], ["C", 0.6667, 0.1667, 0.3811], ["C", 0.8333, 0.5, 0.3811], ["C", 0.0, 0.8333, 0.3811], ["C", 0.0, 0.3333, 0.3811], ["H", 0.1667, 0.6667, 0.3567], ["H", 0.3333, 0.0, 0.3567], ["H", 0.1667, 0.1667, 0.3567], ["H", 0.3333, 0.5, 0.3567], ["H", 0.5, 0.8333, 0.3567], ["H", 0.5, 0.3333, 0.3567], ["H", 0.6667, 0.6667, 0.3567], ["H", 0.8333, 0.0, 0.3567], ["H", 0.6667, 0.1667, 0.3567], ["H", 0.8333, 0.5, 0.3567], ["H", 0.0, 0.8333, 0.3567], ["H", 0.0, 0.3333, 0.3567], ["Si", 0.0051, 0.5027, 0.0026], ["Si", 0.1675, 0.8309, 0.9988], ["Si", 0.0023, 0.9991, 0.999], ["Si", 0.1646, 0.3331, 0.001], ["Si", 0.337, 0.6674, 0.0005], ["Si", 0.3387, 0.1709, 0.998], ["Si", 0.5016, 0.4991, 0.0013], ["Si", 0.6665, 0.8341, 0.0013], ["Si", 0.5028, 0.0013, 0.9984], ["Si", 0.6741, 0.3371, 0.0003], ["Si", 0.8312, 0.6687, 0.0016], ["Si", 0.8406, 0.1715, 0.0008], ["C", 0.1707, 0.6689, 0.0151], ["C", 0.3352, 0.0012, 0.0124], ["C", 0.1688, 0.1672, 0.0134], ["C", 0.3343, 0.4979, 0.0142], ["C", 0.5024, 0.8367, 0.0145], ["C", 0.505, 0.3343, 0.0139], ["C", 0.6658, 0.6671, 0.0159], ["C", 0.8358, 0.0009, 0.0135], ["C", 0.6697, 0.1678, 0.0134], ["C", 0.8369, 0.5044, 0.0146], ["C", 0.0011, 0.833, 0.0139], ["C", 0.0027, 0.3357, 0.0166], ["Si", 0.1676, 0.6675, 0.0576], ["Si", 0.3335, 0.0, 0.0564], ["Si", 0.167, 0.1665, 0.0569], ["Si", 0.3332, 0.4992, 0.0574], ["Si", 0.5003, 0.8343, 0.0574], ["Si", 0.5006, 0.333, 0.0572], ["Si", 0.6663, 0.6666, 0.0582], ["Si", 0.8338, 0.0002, 0.0571], ["Si", 0.6667, 0.1664, 0.057], ["Si", 0.8339, 0.501, 0.0578], ["Si", 0.0003, 0.8332, 0.0572], ["Si", 0.0006, 0.3336, 0.0584], ["C", 0.1667, 0.5, 0.0717], ["C", 0.3333, 0.8333, 0.0717], ["C", 0.1667, 1.0, 0.0717], ["C", 0.3333, 0.3333, 0.0717], ["C", 0.5, 0.6667, 0.0717], ["C", 0.5, 0.1667, 0.0717], ["C", 0.6667, 0.5, 0.0717], ["C", 0.8333, 0.8333, 0.0717], ["C", 0.6667, 1.0, 0.0717], ["C", 0.8333, 0.3333, 0.0717], ["C", 0.0, 0.6667, 0.0717], ["C", 0.0, 0.1667, 0.0717], ["Si", 0.1667, 0.5, 0.1149], ["Si", 0.3333, 0.8333, 0.1149], ["Si", 0.1667, 1.0, 0.1149], ["Si", 0.3333, 0.3333, 0.1149], ["Si", 0.5, 0.6667, 0.1149], ["Si", 0.5, 0.1667, 0.1149], ["Si", 0.6667, 0.5, 0.1149], ["Si", 0.8333, 0.8333, 0.1149], ["Si", 0.6667, 1.0, 0.1149], ["Si", 0.8333, 0.3333, 0.1149], ["Si", 0.0, 0.6667, 0.1149], ["Si", 0.0, 0.1667, 0.1149], ["C", 0.1667, 0.6667, 0.1293], ["C", 0.3333, 0.0, 0.1293], ["C", 0.1667, 0.1667, 0.1293], ["C", 0.3333, 0.5, 0.1293], ["C", 0.5, 0.8333, 0.1293], ["C", 0.5, 0.3333, 0.1293], ["C", 0.6667, 0.6667, 0.1293], ["C", 0.8333, 0.0, 0.1293], ["C", 0.6667, 0.1667, 0.1293], ["C", 0.8333, 0.5, 0.1293], ["C", 0.0, 0.8333, 0.1293], ["C", 0.0, 0.3333, 0.1293], ["Si", 0.1667, 0.6667, 0.1724], ["Si", 0.3333, 0.0, 0.1724], ["Si", 0.1667, 0.1667, 0.1724], ["Si", 0.3333, 0.5, 0.1724], ["Si", 0.5, 0.8333, 0.1724], ["Si", 0.5, 0.3333, 0.1724], ["Si", 0.6667, 0.6667, 0.1724], ["Si", 0.8333, 0.0, 0.1724], ["Si", 0.6667, 0.1667, 0.1724], ["Si", 0.8333, 0.5, 0.1724], ["Si", 0.0, 0.8333, 0.1724], ["Si", 0.0, 0.3333, 0.1724], ["C", 1.0, 0.5, 0.1866], ["C", 0.1667, 0.8333, 0.1866], ["C", 0.0, 0.0, 0.1866], ["C", 0.1667, 0.3333, 0.1866], ["C", 0.3333, 0.6667, 0.1866], ["C", 0.3333, 0.1667, 0.1866], ["C", 0.5, 0.5, 0.1866], ["C", 0.6667, 0.8333, 0.1866], ["C", 0.5, 1.0, 0.1866], ["C", 0.6667, 0.3333, 0.1866], ["C", 0.8333, 0.6667, 0.1866], ["C", 0.8333, 0.1667, 0.1866], ["Si", 1.0, 0.5, 0.2298], ["Si", 0.1667, 0.8333, 0.2298], ["Si", 0.0, 0.0, 0.2298], ["Si", 0.1667, 0.3333, 0.2298], ["Si", 0.3333, 0.6667, 0.2298], ["Si", 0.3333, 0.1667, 0.2298], ["Si", 0.5, 0.5, 0.2298], ["Si", 0.6667, 0.8333, 0.2298], ["Si", 0.5, 1.0, 0.2298], ["Si", 0.6667, 0.3333, 0.2298], ["Si", 0.8333, 0.6667, 0.2298], ["Si", 0.8333, 0.1667, 0.2298], ["C", 0.1667, 0.6667, 0.2442], ["C", 0.3333, 0.0, 0.2442], ["C", 0.1667, 0.1667, 0.2442], ["C", 0.3333, 0.5, 0.2442], ["C", 0.5, 0.8333, 0.2442], ["C", 0.5, 0.3333, 0.2442], ["C", 0.6667, 0.6667, 0.2442], ["C", 0.8333, 0.0, 0.2442], ["C", 0.6667, 0.1667, 0.2442], ["C", 0.8333, 0.5, 0.2442], ["C", 0.0, 0.8333, 0.2442], ["C", 0.0, 0.3333, 0.2442], ["H", 0.1667, 0.6667, 0.2686], ["H", 0.3333, 0.0, 0.2686], ["H", 0.1667, 0.1667, 0.2686], ["H", 0.3333, 0.5, 0.2686], ["H", 0.5, 0.8333, 0.2686], ["H", 0.5, 0.3333, 0.2686], ["H", 0.6667, 0.6667, 0.2686], ["H", 0.8333, 0.0, 0.2686], ["H", 0.6667, 0.1667, 0.2686], ["H", 0.8333, 0.5, 0.2686], ["H", 0.0, 0.8333, 0.2686], ["H", 0.0, 0.3333, 0.2686], ["O", 0.7662, 0.4737, 0.9074], ["O", 0.762, 0.4823, 0.7778], ["Si", 0.0304, 0.5277, 0.7015], ["O", 0.2885, 0.996, 0.8237], ["Si", 0.2311, 0.2366, 0.6837], ["O", 0.0465, 0.2182, 0.9015], ["O", 0.6991, 0.3561, 0.9632], ["O", 0.5701, 0.4935, 0.8627], ["O", 0.1445, 0.692, 0.7209], ["O", 0.4022, 0.6839, 0.8889], ["Si", 0.2418, 0.9988, 0.79], ["Si", 0.4994, 0.8284, 0.7669], ["O", 0.5316, 0.7021, 0.7711], ["O", 0.7216, 0.0002, 0.8404], ["Si", 0.4883, 0.3358, 0.8455], ["O", 0.1447, 0.0747, 0.7838], ["O", 0.3164, 0.3757, 0.9096], ["Si", 0.1631, 0.7061, 0.7591], ["O", 0.5007, 0.5252, 0.6597], ["Si", 0.3034, 0.6291, 0.8584], ["O", 0.0088, 0.9908, 0.9616], ["O", 0.0746, 0.7025, 0.905], ["Lu", 0.8694, 0.3731, 0.757], ["O", 0.8403, 0.8873, 0.8786], ["O", 0.6427, 0.2175, 0.7446], ["O", 0.3032, 0.1613, 0.6625], ["Lu", 0.6681, 0.0194, 0.691], ["O", 0.9655, 0.8392, 0.7138], ["O", 0.8172, 0.2764, 0.8633], ["Lu", 0.174, 0.1544, 0.9329], ["O", 0.8846, 0.0713, 0.7875], ["Lu", 0.2314, 0.9218, 0.8693], ["Si", 0.9173, 0.8878, 0.8462], ["O", 0.5143, 0.9305, 0.7358], ["Lu", 0.3536, 0.4988, 0.7928], ["O", 0.131, 0.9866, 0.9038], ["O", 0.1549, 0.8128, 0.9617], ["O", 0.5917, 0.9668, 0.7892], ["Si", 0.5326, 0.0308, 0.924], ["O", 0.8232, 0.9902, 0.7133], ["Si", 0.0051, 0.3529, 0.9473], ["O", 0.0328, 0.5163, 0.6647], ["Si", 0.6531, 0.6694, 0.9496], ["O", 0.3794, 0.9342, 0.9072], ["O", 0.5236, 0.5151, 0.9632], ["Si", 0.4834, 0.4854, 0.7215], ["O", 0.1997, 0.6959, 0.8544], ["O", 0.631, 0.4925, 0.7109], ["O", 0.4872, 0.6356, 0.7107], ["Lu", 0.9932, 0.8077, 0.9304], ["O", 0.3476, 0.1904, 0.9613], ["O", 0.0141, 0.0607, 0.8354], ["O", 0.3996, 0.0812, 0.7713], ["Si", 0.7455, 0.0571, 0.8062], ["Lu", 0.8281, 0.0938, 0.8828], ["Lu", 0.9777, 0.5142, 0.8796], ["O", 0.0382, 0.5729, 0.7771], ["O", 0.3445, 0.6671, 0.9644], ["Lu", 0.9091, 0.6657, 0.8038], ["O", 0.5083, 0.0017, 0.9609], ["O", 0.8235, 0.1677, 0.6627], ["O", 0.6749, 0.3557, 0.664], ["Si", 0.7411, 0.3403, 0.9287], ["O", 0.8802, 0.4998, 0.8346], ["O", 0.0093, 0.4909, 0.9654], ["Si", 0.4897, 0.6592, 0.6744], ["O", 0.8061, 0.6749, 0.963], ["Si", 0.7719, 0.3254, 0.8329], ["O", 0.1367, 0.3124, 0.7982], ["Si", 0.9485, 0.9685, 0.7002], ["O", 0.3448, 0.354, 0.7062], ["O", 0.8118, 0.6397, 0.6631], ["O", 0.4155, 0.6382, 0.8324], ["O", 0.8791, 0.3229, 0.9198], ["Lu", 0.5236, 0.3978, 0.9084], ["O", 0.4084, 0.2245, 0.8726], ["O", 0.964, 0.9723, 0.6622], ["O", 0.6423, 0.65, 0.9137], ["Lu", 0.264, 0.7202, 0.9279], ["O", 0.1317, 0.4739, 0.9189], ["Lu", 0.5489, 0.3267, 0.7785], ["O", 0.8704, 0.1994, 0.9643], ["O", 0.019, 0.8144, 0.8459], ["O", 0.0334, 0.4112, 0.7235], ["O", 0.1382, 0.3255, 0.963], ["O", 0.6527, 0.9977, 0.9111], ["Si", 0.4873, 0.072, 0.7405], ["O", 0.4185, 0.3552, 0.8143], ["O", 0.4579, 0.44, 0.7569], ["O", 0.1415, 0.8418, 0.7714], ["Si", 0.1804, 0.3814, 0.8965], ["O", 0.3201, 0.7421, 0.7711], ["O", 0.159, 0.8202, 0.6606], ["Si", 0.0522, 0.14, 0.8011], ["O", 0.3486, 0.6608, 0.6615], ["O", 0.1804, 0.4502, 0.8634], ["Lu", 0.1814, 0.9143, 0.7007], ["O", 0.784, 0.7673, 0.825], ["O", 0.167, 0.3139, 0.662], ["Lu", 0.6126, 0.716, 0.8659], ["O", 0.6616, 0.8129, 0.9637], ["O", 0.1184, 0.1081, 0.7061], ["O", 0.8676, 0.5038, 0.7088], ["O", 0.6338, 0.8132, 0.6629], ["O", 0.6062, 0.2952, 0.8289], ["O", 0.393, 0.0684, 0.7131], ["Si", 0.7441, 0.5001, 0.6857], ["O", 0.7876, 0.236, 0.8036], ["O", 0.5867, 0.2042, 0.9172], ["O", 0.5007, 0.9895, 0.6617]]}, "definitions": "The barrier for holes is the channel's valence edge less the insulator's, and that for electrons is the insulator's conduction edge less the channel's. By our own rule, the glass's valence edge passes over one filled level for every 20 anions, which in oxides usually puts it 0.2 to 0.7 eV under the highest, and with nitrogen can put it further. Its conduction edge passes over up to as many empty levels that are spread over fewer than ten atoms.", "notes_on_the_results": {"known_limit": "Against 12 measured cases on GaN and SiC, ten of this method's conduction edges were within about 0.8 eV, as often high as low. MgO's was about 3 eV too low, and that of an oxide of Al and Ti 1.5 eV too high. So a change in the barrier for electrons between insulators was no better than predicting none. "}, "run_times": ["r²SCAN and HSE06 on the channel's crystal (8 atoms): 8 s on 16 vCPUs (Intel Xeon).", "melt, quench and vibrations of the glass with PET-MAD, 6 runs (112 atoms): 2,171 to 2,714 s each on 4 vCPUs (AMD EPYC).", "r²SCAN relaxation of the glass in the DFT code, 6 runs (112 atoms): 118 to 541 s each on 16 vCPUs (AMD EPYC, Intel Xeon).", "levels of the glass in the DFT code, once with HSE06 and twice with dielectric-dependent PBE0, 6 runs (112 atoms): 405 to 1,145 s each on 16 vCPUs (AMD EPYC, Intel Xeon).", "melt and quench of the insulator on the channel with PET-MAD, 10 runs (278 atoms): 935 to 1,699 s each on 16 vCPUs (AMD EPYC, Intel Xeon).", "r²SCAN relaxation of the stack in the DFT code, 10 runs (374 atoms): 175 to 424 s each on 16 vCPUs (AMD EPYC, Intel Xeon)."]}